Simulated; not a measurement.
{"formula": "Ca3RhGa3", "space_group": "C2/m", "property": "electric field gradients and quadrupole couplings", "method": {"name": "r²SCAN", "program": "dft", "known_error": "In our tests on 74 crystals, 83 quadrupole couplings of various elements lay typically 10% from the measured ones, and within 25% four times in five, though small ones can be far off."}, "notes": ["The gradients are for atoms at rest. Vzz is the tensor's principal value of largest size. A coupling is the size of eQVzz/h, for the isotope's tabulated quadrupole moment Q (Stone, IAEA, INDC(NDS)-0833, 2021). A site's number counts its element's sites in the structure's order."], "caution": "Some of these results are doubtful; see the notes after them.", "structure": {"cell": {"a": 10.788, "b": 4.436, "c": 14.677, "beta": 111.37}, "sites": [["Ca", "4i", 0.0265, 0, 0.3849], ["Ca", "4i", 0.1032, 0, 0.9236], ["Ca", "4i", 0.2546, 0, 0.2318], ["Rh", "4i", 0.2592, 0, 0.5885], ["Ga", "4i", 0.3514, 0, 0.4546], ["Ga", "4i", 0.396, 0, 0.9212], ["Ga", "4i", 0.4349, 0, 0.7572]], "relaxed_in": "r²SCAN", "starting_structure": "a calculated one from the Alexandria database"}, "values": {"sites": {"Ca1": {"Vzz_1e21_V_per_m2": -1.13, "asymmetry": 0.83, "isotope": "43Ca", "quadrupole_coupling_size_MHz": 1.11, "highest_NQR_line_MHz": 0.221}, "Ca2": {"Vzz_1e21_V_per_m2": -0.68, "asymmetry": 0.72, "isotope": "43Ca", "quadrupole_coupling_size_MHz": 0.666, "highest_NQR_line_MHz": 0.135}, "Ca3": {"Vzz_1e21_V_per_m2": 1.25, "asymmetry": 0.65, "isotope": "43Ca", "quadrupole_coupling_size_MHz": 1.24, "highest_NQR_line_MHz": 0.253}, "Rh": {"Vzz_1e21_V_per_m2": -3.03, "asymmetry": 0.15}, "Ga1": {"Vzz_1e21_V_per_m2": 4.98, "asymmetry": 0.99, "isotope": "69Ga", "quadrupole_coupling_size_MHz": 20.6, "highest_NQR_line_MHz": 11.9}, "Ga2": {"Vzz_1e21_V_per_m2": -1.82, "asymmetry": 0.77, "Vzz_axis": "at 32° to its shortest bond (to Ga)", "isotope": "69Ga", "quadrupole_coupling_size_MHz": 7.51, "highest_NQR_line_MHz": 4.11}, "Ga3": {"Vzz_1e21_V_per_m2": -6.19, "asymmetry": 0.25, "Vzz_axis": "at 21° to its shortest bond (to Rh)", "isotope": "69Ga", "quadrupole_coupling_size_MHz": 25.6, "highest_NQR_line_MHz": 12.9}}}, "ground_state": {"method": "r²SCAN", "program": "dft", "energy_above_hull_meV_per_atom": 24, "magnetic_order": "none"}, "notes_on_the_results": {"notes": ["By Löwdin's projections, Ga1's p orbital along the axis of Vzz holds 0.74 electrons, and the two across it 0.78 each on average; Ga2's p orbital along the axis of Vzz holds 0.80 electrons, and the two across it 0.91 each on average; Ga3's p orbital along the axis of Vzz holds 0.83 electrons, and the two across it 0.85 each on average. These counts move charge from anions to cations, so they compare only between sites with like neighbours, and to about 0.03 electron. In our tests an imbalance of under 0.2 electron followed the gradient poorly.", "At Ca1, Ca2, Ca3 and Rh, a coarser mesh of k-points may change the gradient by up to a quarter, or by 0.04 × 10²¹ V/m² where it is small.", "Where the asymmetry is near 1, Vzz's sign and axis say little."]}, "run_times": {"this_property": ["r²SCAN single point with electric field gradients, 2 runs (14 atoms): 14 s (288 k-points) and 35 s (720 k-points) on 16 vCPUs (AMD EPYC).", "r²SCAN single point (14 atoms, 288 k-points): 23 s on 16 vCPUs (AMD EPYC).", "Together these used 19 vCPU-minutes."]}}